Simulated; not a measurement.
{"formula": "Cs2O", "space_group": "R-3m", "property": "orbital make-up of the electronic states", "method": {"name": "r²SCAN+rVV10, with Löwdin's projections of the states", "program": "our DFT code", "known_error": "In our tests on 61 crystals, our DFT code and VASP agreed within 0.05 eV on a centre and 1 point on a share nine times in ten, but another choice of orbitals often changes a share by 10 to 60% of itself, and typically moves a centre by 0.1 eV, or by 0.3 for an early metal's d and 0.7 for a metal's p."}, "notes": ["Our DFT code projects the states on free atoms' orbitals, made orthogonal by Löwdin's method, and our own script averages over energy, so counts and shares are approximate.", "A shell's centre is the mean energy of the middle 80% of its filled states, over all its element's atoms, and its marks are the means around their 10% and 90% points. Its count includes its share of the bonds, so a formally empty shell has one too.", "What a shell has below the lowest energy that is counted, as in the 2s bands of N, O and F, is left out, so its count can be short.", "Energies are from the valence-band top, and states are counted down to −12 eV, or −17 for Cs 5p. A shell may have gaps between its marks, so its centre is a mean and needn't be a level. Weight in a distant band can pull a mark far out, and the centre too.", "The shares of the highest filled and the lowest empty state are means over any states that are degenerate with them. Those within 0.3 eV can differ, since a flatter band nearby can outweigh that state.", "The empty d shell of Cs isn't projected on, so the other atoms' shares take in part of that weight.", "These states are calculated without spin–orbit coupling, which would split Cs 5p.", "The remaining notes are on the crystal's structure and ground state.", "The gap in r²SCAN+rVV10 is typically 20 to 30% too narrow, by our tests."], "caution": "Some of these results are doubtful; see the notes after them.", "structure": {"cell": {"a": 4.132, "c": 19.421}, "sites": [["Cs", "6c", 0, 0, 0.2553], ["O", "3a", 0, 0, 0]], "relaxed_in": "r²SCAN+rVV10", "starting_structure": "a measured one from the Crystallography Open Database"}, "values": {"filled_shells": {"Cs 5p": {"electrons_per_atom": 5.9, "centre_eV": -8.51, "lower_mark_eV": -9.3, "upper_mark_eV": -8.0}, "O 2p": {"electrons_per_atom": 5.4, "centre_eV": -0.39, "lower_mark_eV": -1.1, "upper_mark_eV": -0.1}}, "shares_within_0.3_eV_of_the_valence_band_top_percent": {"O 2p": 88, "the rest": 12}, "shares_within_0.3_eV_of_the_conduction_band_bottom_percent": {"O 2p": 3, "the rest": 97}, "shares_of_the_highest_filled_state_percent": {"O 2p": 87, "the rest": 13}, "shares_of_the_lowest_empty_state_percent": {"the rest": 100}}, "ground_state": {"method": "r²SCAN+rVV10", "program": "our DFT code", "energy_above_hull_meV_per_atom": 0, "magnetic_order": "none"}, "notes_on_the_results": {"notes": ["The highest energy at which Cs 5p holds most of the states is −7.84 eV, and the next band begins 6.90 eV above that.", "The rest of the states lies in shells that aren't named, such as most elements' outer s, or in no orbital, as between the atoms. At the conduction-band bottom it is so large that the named shells are a poor description. Most metals' empty p shells aren't projected on, so their neighbours' counts and shares take in part of that weight."]}, "run_times": {"this_property": ["Our DFT code, r²SCAN+rVV10 single point with density of states (3 atoms, 7×7×7 k-mesh, 16×16×16 k-mesh for the density of states): 18 s on 4 vCPUs (AMD EPYC)."]}}